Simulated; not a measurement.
{"formula": "Na2B4O7", "space_group": "P-1", "property": "relaxed structure and ground state", "method": {"name": "LDA", "program": "dft", "in_general": "The crystal is relaxed with density functional theory in a plane-wave PAW code, using LDA, the local density approximation, with spin. DFT starts from a learned potential's guess (PET-MAD or PET-OMat) where that lies near the starting structure, and from the starting structure too where the guess goes far. A few collinear magnetic orders are tried wherever a moment survives, and the relaxation keeps the starting symmetry unless such an order lowers it. All this is at 0 K, for perfectly ordered crystals, without zero-point energy, spin–orbit coupling, a Hubbard U or long-range dispersion forces.", "caveats": ["Its PAW files were made for PBE, and in tests two programs' LDA formation energies typically differed by 0.01 eV per atom, and by 0.02 in oxides."]}, "structure": {"cell": {"a": 6.43, "b": 8.505, "c": 10.274, "alpha": 93.05, "beta": 94.89, "gamma": 90.36}, "sites": [["Na", "2i", 0.0351, 0.0398, 0.2655], ["Na", "2i", 0.0494, 0.5815, 0.643], ["Na", "2i", 0.3245, 0.1578, 0.4806], ["Na", "2i", 0.393, 0.3763, 0.8846], ["B", "2i", 0.1148, 0.3269, 0.0767], ["B", "2i", 0.1522, 0.7347, 0.0934], ["B", "2i", 0.1722, 0.7808, 0.4792], ["B", "2i", 0.2447, 0.7393, 0.8675], ["B", "2i", 0.3459, 0.5545, 0.373], ["B", "2i", 0.3839, 0.8131, 0.3016], ["B", "2i", 0.4332, 0.3234, 0.2323], ["B", "2i", 0.4458, 0.9496, 0.782], ["O", "2i", 0.0242, 0.8245, 0.5519], ["O", "2i", 0.0199, 0.7082, 0.8353], ["O", "2i", 0.0531, 0.3125, 0.9439], ["O", "2i", 0.1883, 0.8005, 0.2158], ["O", "2i", 0.1944, 0.6142, 0.4495], ["O", "2i", 0.2783, 0.9043, 0.8429], ["O", "2i", 0.2997, 0.717, 0.0078], ["O", "2i", 0.3134, 0.372, 0.1117], ["O", "2i", 0.3185, 0.8772, 0.4278], ["O", "2i", 0.3517, 0.3971, 0.3507], ["O", "2i", 0.3533, 0.6362, 0.7818], ["O", "2i", 0.4007, 0.1533, 0.2484], ["O", "2i", 0.4508, 0.1009, 0.7462], ["O", "2i", 0.4699, 0.655, 0.3164]], "relaxed_in": "LDA", "starting_structure": "a measured one from the Crystallography Open Database", "before_relaxation": {"space_group": "P-1", "cell": {"a": 6.549, "b": 8.626, "c": 10.491, "alpha": 93.25, "beta": 94.87, "gamma": 90.84}, "sites": [["Na", "2i", 0.0229, 0.0362, 0.2725], ["Na", "2i", 0.0608, 0.5781, 0.6437], ["Na", "2i", 0.3247, 0.1606, 0.4823], ["Na", "2i", 0.3898, 0.367, 0.8875], ["B", "2i", 0.1079, 0.3192, 0.0778], ["B", "2i", 0.1555, 0.7444, 0.0909], ["B", "2i", 0.1715, 0.7778, 0.4741], ["B", "2i", 0.2507, 0.7399, 0.8685], ["B", "2i", 0.3445, 0.556, 0.3666], ["B", "2i", 0.3817, 0.8155, 0.2994], ["B", "2i", 0.4291, 0.3227, 0.2288], ["B", "2i", 0.4489, 0.9466, 0.7797], ["O", "2i", 0.0253, 0.8189, 0.5449], ["O", "2i", 0.0281, 0.7053, 0.8351], ["O", "2i", 0.049, 0.2966, 0.9473], ["O", "2i", 0.1913, 0.8067, 0.2124], ["O", "2i", 0.1965, 0.6127, 0.4443], ["O", "2i", 0.284, 0.9026, 0.8408], ["O", "2i", 0.3016, 0.7226, 0.008], ["O", "2i", 0.3049, 0.3636, 0.1101], ["O", "2i", 0.3144, 0.8756, 0.4243], ["O", "2i", 0.3513, 0.4007, 0.345], ["O", "2i", 0.3607, 0.6348, 0.7879], ["O", "2i", 0.4005, 0.1544, 0.2497], ["O", "2i", 0.4516, 0.096, 0.7425], ["O", "2i", 0.4653, 0.6584, 0.3116]]}}, "values": {"volume_Å3_per_atom": 10.75, "density_g_per_cm3": 2.39, "formation_energy_eV_per_atom": -2.628, "band_gap_eV": 4.61, "least_direct_gap_eV": 4.67, "magnetic_order": "none"}, "measured": ["Measured at 298 K: a = 6.549 Å, b = 8.626 Å, c = 10.491 Å, α = 93.25°, β = 94.87° and γ = 90.84° (Nishiyasu and Kyono, Journal of Mineralogical and Petrological Sciences, 2023; COD 1570775). The relaxed volume is 5.2% smaller. In the measured cell, the relaxed fractional coordinates put every atom within 0.15 Å of its measured place."], "notes_on_the_results": {"notes": ["Relaxed Na₂B₄O₇: space group P-1, 52 atoms in the primitive cell, 10.75 Å³ per atom, 2.39 g/cm³", "Neighbours: Na1 has 6 O at 2.21 to 2.79 Å [1 more O at 3.33 Å]. Na2 has 6 O at 2.22 to 2.59 Å. Na3 and Na4 have 7 O at 2.25 to 2.85 Å [more O from 3.18 Å]. B1, B2, B3, B5 and B8 have 3 O at 1.30 to 1.44 Å. B4, B6 and B7 have 4 O at 1.42 to 1.48 Å. O1 has 1 B at 1.30 Å and 3 Na (1 at 2.21, 1 at 2.25 and 1 at 2.31 Å). O2, O5, O11 and O12 have 2 B at 1.35 to 1.48 Å (116 to 124° apart) and 2 Na at 2.22 to 2.56 Å. O3, O4, O6 and O7 have 2 B at 1.35 to 1.48 Å (118 to 130° apart) and 1 Na at 2.28 to 2.39 Å. O8 and O14 have 2 B at 1.34 to 1.48 Å (115 to 123° apart) and 2 Na (1 at 2.32 to 2.43 and 1 at 2.79 to 2.84 Å). O9 has 2 B at 1.40 and 1.48 Å (113° apart) and 3 Na (1 at 2.42, 1 at 2.43 and 1 at 2.79 Å). O10 and O13 have 2 B at 1.35 to 1.48 Å (122 to 130° apart) and 2 Na at 2.51 to 2.85 Å. The shortest Na–B distance is 2.62 Å and Na–Na 2.90 Å.", "Formation energy: −2.628 eV per atom, from bcc Na (space group Im-3m), α-rhombohedral B (space group R-3m) and O₂ molecules.", "Magnetism: no moments survive from a start with parallel spins.", "Band gap (LDA): 4.61 eV, indirect, from the zone-boundary point k = (0, 0.5, −0.5) to Γ. The least direct gap is 4.67 eV, at Γ. Here k is in the reciprocal axes of the conventional cell."]}, "run_times": {"this_calculation": ["The learned potential PET-MAD, first guess at the structure, which DFT may not use (52 atoms): 20 s on 4 vCPUs (Intel Xeon).", "LDA single point, 2 runs (52 atoms): 16 s (18 k-points, spin-polarised) and 25 s (72 k-points) on 16 vCPUs.", "LDA relaxation (52 atoms, 18 k-points, 8 steps): 50 s on 16 vCPUs (AMD EPYC).", "LDA single point with band energies, 2 runs (52 atoms, 18 k-points): 9 s (bands at 29 k-points) and 39 s (bands at 88 k-points) on 16 vCPUs (AMD EPYC).", "Together these used 38 vCPU-minutes."]}}